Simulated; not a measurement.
{"formula": "Y6Rh5Ga", "space_group": "Immm", "property": "electric field gradients and quadrupole couplings", "method": {"name": "r²SCAN", "program": "dft", "known_error": "In our tests on 74 crystals, 83 quadrupole couplings of various elements lay typically 10% from the measured ones, and within 25% four times in five, though small ones can be far off."}, "notes": ["The gradients are for atoms at rest. Vzz is the tensor's principal value of largest size. A coupling is the size of eQVzz/h, for the isotope's tabulated quadrupole moment Q (Stone, IAEA, INDC(NDS)-0833, 2021). A site's number counts its element's sites in the structure's order."], "caution": "Some of these results are doubtful; see the notes after them.", "values": {"sites": {"Y1": {"Vzz_1e21_V_per_m2": 1.2, "asymmetry": 0.86}, "Y2": {"Vzz_1e21_V_per_m2": 1.56, "asymmetry": 0.26}, "Rh1": {"Vzz_1e21_V_per_m2": 1.71, "asymmetry": 0.5}, "Rh2": {"Vzz_1e21_V_per_m2": -0.24, "asymmetry": 0.42}, "Rh3": {"Vzz_1e21_V_per_m2": 0.79, "asymmetry": 0.23}, "Ga": {"Vzz_1e21_V_per_m2": -1.43, "asymmetry": 0.73, "Vzz_axis": "along b", "isotope": "69Ga", "quadrupole_coupling_size_MHz": 5.9, "highest_NQR_line_MHz": 3.2}}}, "structure": {"cell": {"a": 4.853, "b": 6.917, "c": 14.61}, "sites": [["Y", "4g", 0, 0.2418, 0], ["Y", "8l", 0, 0.2536, 0.3307], ["Rh", "2b", 0, 0.5, 0.5], ["Rh", "4i", 0, 0, 0.1676], ["Rh", "4j", 0.5, 0, 0.3349], ["Ga", "2c", 0.5, 0.5, 0]], "relaxed_in": "r²SCAN", "starting_structure": "a calculated one from the Alexandria database"}, "ground_state": {"method": "r²SCAN", "program": "dft", "energy_above_hull_meV_per_atom": 42, "magnetic_order": "none"}, "notes_on_the_results": {"notes": ["At Ga, a coarser mesh of k-points changes the gradient by 6%.", "By Löwdin's projections, Ga's p orbital along the axis of Vzz holds 0.86 electrons, and the two across it 0.82 each on average. These counts move charge from anions to cations, so they compare only between sites with like neighbours, and to about 0.03 electron. In our tests an imbalance of under 0.2 electron followed the gradient poorly.", "At Y1, Y2, Rh1, Rh2 and Rh3, a coarser mesh of k-points may change the gradient by up to a quarter, or by 0.04 × 10²¹ V/m² where it is small.", "Where the asymmetry is near 1, Vzz's sign and axis say little."]}, "run_times": {"this_property": ["r²SCAN single point with electric field gradients, 2 runs (12 atoms): 13 s (360 k-points) and 30 s (960 k-points) on 16 vCPUs (AMD EPYC).", "r²SCAN single point (12 atoms, 432 k-points): 18 s on 16 vCPUs (AMD EPYC).", "Together these used 16 vCPU-minutes."]}}